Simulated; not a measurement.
{"formula": "Y3Rh8Zn", "space_group": "R3m", "property": "relaxed structure and formation energy", "method": {"name": "r²SCAN", "program": "dft", "known_error": "On alloys and other crystals with few anions or none in our tests, it missed measured formation enthalpies by 0.05 eV per atom and volumes by 1.5% on average. Its competing phases and elements may have used any of our builds. Put on one zero, their energies agreed within 0.13 meV per atom in nine of ten, but about one magnetic run in fifty ended in another state."}, "notes": ["The hull is built from a list of measured and predicted phases of these elements, in the same method. Most of those were relaxed by a learned potential and then loosely by DFT, which in a few left the potential's cell as it was.", "In our tests the cohesive energies of 22 transition metals missed by 0.4 eV per atom on average, and a compound carries its elements' errors in proportion.", "The states at the Fermi level are averaged over about 0.1 eV.", "A label such as Y1 counts that element's sites, in the structure's order.", "The formation energy is relative to hcp Y (ferromagnetic in r²SCAN, unlike the real metal; the moments lower that metal by about 40 meV per Y atom), fcc Rh and hcp Zn.", "Our list of phases has no other structure of this formula, so none was compared."], "values": {"formation_energy_eV_per_atom": -0.597, "energy_above_hull_meV_per_atom": 62, "cohesive_energy_eV_per_atom": 5.38, "band_gap_eV": 0.0, "states_at_fermi_level_per_eV_per_atom": 0.66, "unenhanced_sommerfeld_coefficient_mJ_per_K2_per_mol_of_atoms": 1.57, "density_g_per_cm3": 9.39, "volume_Å3_per_atom": 17.03, "magnetic_order": "none", "dimensions_of_bonding": 3, "is_polar": true, "nearest_neighbours_Å": {"Rh–Rh": 2.59, "Rh–Zn": 2.86, "Y–Rh": 2.95}, "neighbours": {"Y1": "12 Rh (3 at 2.95, 3 at 3.06 and 6 at 3.13 Å), 3 Zn at 3.12 Å and 1 Y at 3.31 Å", "Y2": "12 Rh (9 at 3.08 and 3 at 3.10 Å) and 4 Y (3 at 3.30 and 1 at 3.31 Å)", "Y3": "12 Rh (6 at 2.98, 3 at 3.13 and 3 at 3.29 Å), 1 Zn at 3.21 Å and 3 Y at 3.30 Å", "Rh1": "6 Rh (3 at 2.59 and 3 at 2.61 Å), 3 Zn at 3.05 Å and 3 Y at 3.06 Å [icosahedron]", "Rh2": "6 Rh (3 at 2.63 and 3 at 2.65 Å) and 6 Y (3 at 3.08 and 3 at 3.13 Å) [icosahedron]", "Rh3": "6 Rh (1 at 2.61, 2 at 2.62 and 3 at 2.63 Å), 1 Zn at 2.86 Å and 5 Y (2 at 3.08, 2 at 3.13 and 1 at 3.29 Å) [icosahedron]", "Rh4": "6 Rh at 2.59 to 2.65 Å, 4 Y (1 at 2.95, 2 at 2.98 and 1 at 3.10 Å) and 2 Zn at 3.19 Å [icosahedron]", "Zn": "12 Rh (3 at 2.86, 3 at 3.05 and 6 at 3.19 Å) and 4 Y (3 at 3.12 and 1 at 3.21 Å)"}, "lowest_mixture_of_other_formulas": [{"formula": "YRh2", "space_group": "Fd-3m", "share_of_atoms": 0.5, "formation_energy_eV_per_atom": -0.774, "structure_is_from": "the Materials Project"}, {"formula": "YRh3", "space_group": "P6_3/mmc", "share_of_atoms": 0.333, "formation_energy_eV_per_atom": -0.598, "structure_is_from": "the Materials Project"}, {"formula": "RhZn", "space_group": "Pm-3m", "share_of_atoms": 0.167, "formation_energy_eV_per_atom": -0.436, "structure_is_from": "the Materials Project"}], "energy_above_that_mixture_meV_per_atom": 62}, "structure": {"cell": {"a": 5.251, "c": 25.664}, "sites": [["Y", "3a", 0, 0, 0], ["Y", "3a", 0, 0, 0.1291], ["Y", "3a", 0, 0, 0.5132], ["Rh", "3a", 0, 0, 0.3165], ["Rh", "3a", 0, 0, 0.8168], ["Rh", "9b", 0.1669, 0.8331, 0.3994], ["Rh", "9b", 0.167, 0.833, 0.9014], ["Zn", "3a", 0, 0, 0.6383]], "relaxed_in": "r²SCAN", "before_relaxation": {"source": "a calculated one from the Alexandria database", "space_group": "R3m", "cell": {"a": 5.287, "c": 25.974}, "sites": [["Y", "3a", 0, 0, 0], ["Y", "3a", 0, 0, 0.1292], ["Y", "3a", 0, 0, 0.5122], ["Rh", "3a", 0, 0, 0.3167], ["Rh", "3a", 0, 0, 0.8169], ["Rh", "9b", 0.167, 0.833, 0.3996], ["Rh", "9b", 0.1669, 0.8331, 0.9012], ["Zn", "3a", 0, 0, 0.6358]]}}, "notes_on_the_results": {"notes": ["DFT reaches this structure both by itself and after a learned potential has taken the relaxation's first steps. No distortion of lower symmetry was looked for, except any that an order of spins or orbitals brings, so the crystal may be unstable against one.", "No lower state came from starting with parallel or opposed spins."]}, "run_times": {"relaxation_and_ground_state": ["The learned potential PET-MAD, first guess at the structure, which DFT may not use (12 atoms): 14 s on 4 vCPUs (AMD EPYC).", "r²SCAN single point, 14 runs (12 atoms): from 18 s (49 k-points, spin-polarised) to 38 s (196 k-points, spin-polarised, light settings) on 4 vCPUs, summing to 7.0 min.", "r²SCAN single point (12 atoms, 196 k-points, spin-polarised, light settings): 36 s on 16 vCPUs (AMD EPYC).", "r²SCAN relaxation, 2 runs (12 atoms): 12 s (196 k-points, 5 steps) and 18 s (500 k-points, 4 steps) on 16 vCPUs (AMD EPYC).", "r²SCAN relaxation (12 atoms, 108 k-points, 4 steps): 21 s on 4 vCPUs (AMD EPYC).", "r²SCAN single point with band energies (12 atoms, 256 k-points, bands at 150 k-points): 18 s on 16 vCPUs (AMD EPYC).", "Together these used 53 vCPU-minutes."]}}